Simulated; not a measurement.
{"formula": "FePaF6", "space_group": "Immm", "property": "magnetic ground state among collinear orders", "method": {"name": "r²SCAN+U (U = 2.5 eV on Fe)", "program": "dft", "known_error": "On oxides and halides with a U in our tests, it told rightly whether a magnet has a net moment or is an antiferromagnet in 158 of 184, missed measured ordered moments by 0.3 μB on average, and gave an order to 10 of 11 that really have none."}, "notes": ["The moments are spins alone, and a site's is that within a sphere whose radius is about 0.4 of its atom's shortest bond.", "The values with spin–orbit coupling rest on a further run, with no atom moved and the spins started along c. All the others leave it out.", "Few compounds of Pa have been made, so a missing competing phase is likelier than usual.", "A partly filled 5f shell has several states in r²SCAN, and a calculation can end in one that is up to 0.1 eV per atom above the lowest, with another gap and another ranking of the magnetic orders.", "The moments on protactinium are the spins alone, without the orbital moment, which opposes the spin and is usually as large or larger. The real moments on protactinium, and their order, may be quite different, or they may vanish.", "r²SCAN puts the filled 5f levels of protactinium too high and the empty ones too low, so the real gap may be much wider than r²SCAN's, as it was by 1.5 to 2 eV in our tests of three dioxides.", "With spin–orbit coupling a gap in r²SCAN+U is usually too narrow, so it needn't be nearer the real one than the gap without.", "With a U, an order of the d orbitals can distort a crystal far more than it really does."], "caution": "Some of these results are doubtful; see the notes after them.", "structure": {"cell": {"a": 5.952, "b": 6.096, "c": 8.567}, "sites": [["Fe", "2a", 0, 0, 0], ["Pa", "2c", 0.5, 0.5, 0], ["F", "4i", 0, 0, 0.2444], ["F", "8n", 0.2381, 0.2439, 0]], "relaxed_in": "r²SCAN+U (U = 2.5 eV on Fe)", "starting_structure": "a guess, made by putting other elements into a known structure and scaling its cell"}, "values": {"magnetic_order": "ferromagnetic", "kind_of_order_is_decided_in_this_method": true, "net_moment_μB_per_formula_unit": 5.0, "magnetisation_T": 0.37, "site_moments_μB": {"Fe": 3.5, "Pa": 0.81}, "with_spin_orbit": {"sizes_of_spin_moments_μB": {"Fe": 3.5, "Pa": 0.76}, "net_spin_moment_μB_per_formula_unit": 4.94}, "without_it_on_the_same_k_points": {"sizes_of_spin_moments_μB": {"Fe": 3.5, "Pa": 0.81}, "net_spin_moment_μB_per_formula_unit": 5.0}, "list_of_orders": [{"order": "parallel spins", "energy_meV_per_magnetic_atom": 0}, {"order": "spins opposed in 1/4 of the Fe–Pa pairs at 4.26 Å, 1/4 at 4.28 Å and half of the Fe–Fe pairs at 5.95 Å", "energy_meV_per_magnetic_atom": 3.0}, {"order": "spins opposed in none of the Fe–Pa pairs at 4.26 Å, all at 4.28 Å and none of the Fe–Fe pairs at 5.95 Å", "energy_meV_per_magnetic_atom": 3.7}, {"order": "Fe opposed to Pa (spins opposed in all of the Fe–Pa pairs at 4.26 Å, all at 4.28 Å and none of the Fe–Fe pairs at 5.95 Å)", "energy_meV_per_magnetic_atom": 12.0}]}, "ground_state": {"method": "r²SCAN+U", "program": "dft", "energy_above_hull_meV_per_atom": 65}, "notes_on_the_results": {"notes": ["By their coarse meshes of k-points, the list's energies can be several meV off.", "The crystal's relaxation began in space group Fm-3m with 8 atoms in the primitive cell, and didn't keep that symmetry.", "The lowest calculated mixture of competing phases rests on the fitted energy of Fe, with which that metal's compounds are usually off by 0.1 eV for each of its atoms, and seldom by over 0.3. Alloys and other metal-rich compounds of Fe are left out in r²SCAN+U, and one of them might lower the mixture.", "The pairs that F bridges at over 140° are Fe–F–Pa at 4.26 Å (179°) and 4.28 Å (180°).", "This is the lowest state found from 11 collinear starts. The list's distances and energies, per Fe or Pa atom, are from rougher runs with fewer k-points, on the structure relaxed from parallel spins. With the two compared states relaxed and with the full k-points, the best other state of short period (spins opposed in none of the Fe–Pa pairs at 4.26 Å, all at 4.28 Å and none of Fe–Fe at 5.95 Å) lies 3.8 meV per Fe or Pa atom higher. An order that turns over less often, as with two layers up and two down, or unevenly, as with one spin in four, lies closer to parallel spins, at +3.0 meV per Fe or Pa atom in the rougher runs, but isn't counted as the best other state. The list leaves out further states, from +4.0 up.", "The electrons with a U may settle in several states, and this is the lowest that a search found in this cell. The orbitals with a U have less symmetry than the starting structure, and the atoms were free to follow. A run that starts from free atoms' orbitals, with high parallel spins, ends instead in a metal. That lies 149 meV per atom above the lowest state that a search of the orbitals finds, with both on a starting guess that a learned potential had relaxed and DFT hadn't."]}}